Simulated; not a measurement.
{"formula": "BeBr2", "space_group": "Ibam", "property": "relaxed structure and ground state", "method": {"name": "PBEsol", "program": "dft", "in_general": "The crystal is relaxed with density functional theory in a plane-wave PAW code, using PBEsol, a GGA functional, with spin. DFT starts from a learned potential's guess (PET-MAD or PET-OMat) where that lies near the starting structure, and from the starting structure too where the guess goes far. A few collinear magnetic orders are tried wherever a moment survives, and the relaxation keeps the starting symmetry unless such an order lowers it. All this is at 0 K, for perfectly ordered crystals, without zero-point energy, spin–orbit coupling, a Hubbard U or long-range dispersion forces."}, "structure": {"cell": {"a": 5.88, "b": 10.797, "c": 5.515}, "sites": [["Be", "4a", 0, 0, 0.25], ["Br", "8j", 0.2034, 0.1108, 0]], "relaxed_in": "PBEsol", "starting_structure": "a measured one from the Crystallography Open Database", "before_relaxation": {"space_group": "Ibam", "cell": {"a": 5.569, "b": 10.405, "c": 5.543}, "sites": [["Be", "4a", 0, 0, 0.25], ["Br", "8j", 0.2142, 0.115, 0]]}}, "values": {"volume_Å3_per_atom": 29.18, "density_g_per_cm3": 3.2, "formation_energy_eV_per_atom": -1.012, "band_gap_eV": 5.17, "least_direct_gap_eV": 5.43, "magnetic_order": "none"}, "measured": ["Measured at an unlisted temperature: a = 5.569 Å, b = 10.405 Å and c = 5.543 Å (Zhurnal Neorganicheskoi Khimii 45, 1619, 2000; COD 1526850). The relaxed volume is 9.0% larger. In the measured cell, the relaxed fractional coordinates put every atom within 0.08 Å of its measured place."], "notes_on_the_results": {"notes": ["Relaxed BeBr₂: space group Ibam, 6 atoms in the primitive cell, 29.18 Å³ per atom, 3.20 g/cm³", "Neighbours: Be has 4 Br at 2.18 Å [BeBr₄ tetrahedron, angles 102 to 114°]. Br has 2 Be at 2.18 Å (78° apart). The shortest Be–Be distance is 2.76 Å.", "The strongest bonds, judged by their lengths, form chains, and the shortest contact between those is Br–Br at 4.12 Å.", "Formation energy: −1.012 eV per atom, from hcp Be (space group P6_3/mmc) and solid Br₂ (space group Cmce).", "Magnetism: no moments survive from a start with parallel spins.", "Band gap (PBEsol): 5.17 eV, indirect, from a point near k = (0.55, 0, 0) to Γ. The least direct gap is 5.43 eV, at Γ. Here k is in the reciprocal axes of the conventional cell."]}, "run_times": {"this_calculation": ["PBEsol single point (6 atoms, 72 k-points, spin-polarised): 4 s on 4 vCPUs (AMD EPYC).", "PBEsol relaxation, 2 runs (6 atoms): 6 s (72 k-points, 9 steps) and 6 s (240 k-points, 2 steps) on 4 vCPUs (AMD EPYC).", "PBEsol single point with band energies, 2 runs (6 atoms, 72 k-points): 4 s (bands at 11 k-points) and 6 s (bands at 76 k-points) on 4 vCPUs (AMD EPYC).", "Together these used 1.7 vCPU-minutes."]}}